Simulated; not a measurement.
{"formula": "C11H9FN2O3", "space_group": "P-1", "property": "band gap", "method": {"name": "HSE06, without phonons or spin–orbit coupling, but for the values that name the coupling", "program": "dft", "known_error": "In our tests on crystals of molecules or rare-gas atoms, HSE06's gap was 2 to 4.6 eV narrower than our G₀W₀'s and 3.8 narrower than one measured band gap, though 0.3 above one edge of absorption."}, "notes": ["Coordinates of k are in the reciprocal axes of the conventional cell."], "structure": {"cell": {"a": 4.942, "b": 5.751, "c": 17.118, "alpha": 87.26, "beta": 91.31, "gamma": 82.72}, "sites": [["C", "2i", 0.0031, 0.1625, 0.1265], ["C", "2i", 0.0095, 0.3569, 0.6598], ["C", "2i", 0.037, 0.1894, 0.4086], ["C", "2i", 0.0969, 0.5766, 0.8809], ["C", "2i", 0.1667, 0.6415, 0.5677], ["C", "2i", 0.1836, 0.4179, 0.6028], ["C", "2i", 0.1943, 0.4703, 0.3172], ["C", "2i", 0.2166, 0.0942, 0.0686], ["C", "2i", 0.2167, 0.2428, 0.3512], ["C", "2i", 0.3071, 0.5066, 0.8237], ["C", "2i", 0.3877, 0.5292, 0.2587], ["H", "2i", 0.0337, 0.1808, 0.6865], ["H", "2i", 0.0553, 0.0131, 0.4351], ["H", "2i", 0.0712, 0.5278, 0.1259], ["H", "2i", 0.0988, 0.1119, 0.1843], ["H", "2i", 0.1631, 0.9436, 0.8796], ["H", "2i", 0.1848, 0.5263, 0.9395], ["H", "2i", 0.3101, 0.6801, 0.5234], ["H", "2i", 0.3737, 0.1103, 0.3324], ["H", "2i", 0.3987, 0.8356, 0.0161], ["O", "2i", 0.2391, 0.8724, 0.0517], ["O", "2i", 0.3619, 0.234, 0.0404], ["O", "2i", 0.3819, 0.2755, 0.8178], ["N", "2i", 0.4126, 0.7474, 0.2372], ["N", "2i", 0.44, 0.6355, 0.7779], ["F", "2i", 0.3804, 0.2513, 0.5801]], "relaxed_in": "r²SCAN+rVV10", "starting_structure": "a measured one from the Crystallography Open Database"}, "values": {"band_gap_eV": 4.42, "gap_type": "direct", "valence_top_at": "zone-boundary point k = (0.5, 0.5, 0)", "conduction_bottom_at": "zone-boundary point k = (0.5, 0.5, 0)", "least_direct_gap_eV": 4.42, "band_gap_with_spin_orbit_eV": 4.42}, "ground_state": {"method": "r²SCAN+rVV10", "program": "dft", "energy_above_hull_meV_per_atom": 295, "band_gap_eV": 3.63, "magnetic_order": "none"}, "notes_on_the_results": {"notes": ["The conduction bands are as low at the zone-boundary point k = (0, 0.5, 0), to within 0.01 eV.", "Spin–orbit coupling doesn't change the gap in r²SCAN on this structure, and so is taken not to change HSE06's.", "The remaining notes are on the crystal's structure and ground state.", "Its volume ends 9% smaller than in the measured structure from which it began. The calculation leaves out thermal and zero-point expansion."]}, "run_times": {"this_property": ["HSE06 single point with band energies (52 atoms, 12 k-points, bands at 7 k-points): 27 s on 16 vCPUs (AMD EPYC).", "r²SCAN single point, 2 runs (52 atoms): 7 s (24 k-points) and 15 s (98 k-points) on 16 vCPUs (AMD EPYC).", "r²SCAN single point with band energies, 3 runs (52 atoms, 24 k-points): from 7 s (bands at 15 k-points) to 65 s (bands at 60 k-points) on 16 vCPUs, summing to 90 s.", "r²SCAN+SOC single point with band energies (52 atoms, 24 k-points, with a search for the band edges over many further k-points): 18 s on 16 vCPUs (AMD EPYC).", "Together these used 42 vCPU-minutes.", "Of these, the runs added for a study of the band edges with spin–orbit coupling (methods run: r²SCAN, r²SCAN+SOC) used 35 vCPU-minutes.", "A calculation may also rest on runs that weren't added for it."]}}